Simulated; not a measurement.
{"formula": "C11H14N2O4", "space_group": "P2_1", "property": "refractive index and optical absorption", "method": {"name": "r²SCAN+rVV10 by independent particles, moved to HSE06's gap, without excitons, local fields, phonons or spin–orbit coupling", "program": "dft", "known_error": "In our tests on three crystals of molecules or rare-gas atoms the refractive index was 6 to 9% too high, partly because their relaxed cells are denser than the measured ones."}, "notes": ["Local fields, which are strong in a molecule or a molecular ion, would lower the index most along its bonds, and can halve the birefringence, though they hardly changed a carbonate's.", "The onsets rest on HSE06's gap, which is too narrow in such crystals, and leave out excitons, which lower a real edge and so take back much of that error, or reverse it. In our two tests, that gap lay 0.3 and 0.4 eV above the measured edge of absorption.", "Coordinates of k are in the reciprocal axes of the conventional cell.", "The remaining notes are on the crystal's structure and ground state.", "In a crystal of molecules, the gap in r²SCAN+rVV10 was typically 35 to 45% narrower than by G₀W₀ in our tests."], "structure": {"cell": {"a": 3.999, "b": 15.918, "c": 8.391, "beta": 96.76}, "sites": [["C", "2a", -0.0134, 0, 0.301], ["C", "2a", 0.0131, 0.148, 0.364], ["C", "2a", 0.0633, 0.928, 0.2018], ["C", "2a", 0.0814, 0.0809, 0.2668], ["C", "2a", 0.1653, 0.6364, 0.499], ["C", "2a", 0.1767, 0.4863, 0.5617], ["C", "2a", 0.1992, 0.6631, 0.1133], ["C", "2a", 0.2492, 0.5519, 0.4659], ["C", "2a", 0.2825, 0.8855, 0.9625], ["C", "2a", 0.4135, 0.9295, 0.8239], ["C", "2a", 0.4262, 0.6879, 0.2645], ["H", "2a", 0.0094, 0.7112, 0.0813], ["H", "2a", 0.0726, 0.6031, 0.1276], ["H", "2a", 0.0573, 0.8483, 0.9253], ["H", "2a", 0.1648, 0.7572, 0.4276], ["H", "2a", 0.2165, 0.0934, 0.1653], ["H", "2a", 0.2437, 0.4227, 0.5316], ["H", "2a", 0.2168, 0.9684, 0.7596], ["H", "2a", 0.378, 0.5394, 0.3624], ["H", "2a", 0.3509, 0.6567, 0.0138], ["H", "2a", 0.373, 0.4694, 0.1321], ["H", "2a", 0.3746, 0.1415, 0.7084], ["H", "2a", 0.4711, 0.8448, 0.0279], ["H", "2a", 0.4508, 0.2477, 0.7538], ["H", "2a", 0.4959, 0.8835, 0.7406], ["O", "2a", 0.0111, 0.8549, 0.2347], ["O", "2a", 0.0655, 0.2913, 0.3987], ["O", "2a", 0.1965, 0.9515, 0.0699], ["O", "2a", 0.3109, 0.2332, 0.2101], ["N", "2a", 0.1358, 0.2284, 0.3216], ["N", "2a", 0.2512, 0.699, 0.4056]], "relaxed_in": "r²SCAN+rVV10", "starting_structure": "a measured one from the Crystallography Open Database"}, "values": {"refractive_index_at_long_wavelengths": 1.81, "electronic_permittivity": 3.28, "refractive_index_at_589_nm": 1.91, "refractive_index_at_589_nm_by_polarisation": {"at 36° from a": 1.54, "at 30° from c": 2.07, "along b": 2.08}, "birefringence_at_long_wavelengths": 0.432, "birefringence_at_589_nm": 0.536, "abbe_number": 6.9, "onset_of_direct_absorption_at_1_per_μm_eV": 2.89, "onset_above_band_gap_eV": 0.0, "onset_of_direct_absorption_at_10_per_μm_eV": 2.91, "direct_absorption_at_589_nm_per_μm": 0, "efficiency_of_an_ideal_solar_cell_0.5_μm_thick_by_direct_absorption_percent": 4.4}, "ground_state": {"method": "r²SCAN+rVV10", "program": "dft", "energy_above_hull_meV_per_atom": 268, "magnetic_order": "none"}, "notes_on_the_results": {"notes": ["Every transition is moved up by 0.76 eV, which makes the least direct gap 2.89 eV, as in HSE06. That is also its band gap.", "The transition across r²SCAN+rVV10's least direct gap, at the zone-boundary point k = (0.5, 0, 0), is weak: its Kane energy 2|p|²/m is 0.28 eV, as a mean over polarisations. Several states lie at each end, and the Kane energy is summed over those at one end. The first transition at that point whose mean Kane energy is 1 eV or more lies 1.53 eV higher. But absorption is strong just above that gap, so the transition across the least direct gap doesn't describe the edge.", "The polarisations' onsets lie close together: their spread, from where one reaches 1 per μm to where all do, is 0.03 eV.", "Up to 10 eV, the mean ε₂, smoothed by 0.1 eV, has 8 peaks, of which the lowest in energy and the most prominent are 2.2 at 3.1 eV, 8.7 at 4.4 eV, 2.7 at 5.3 eV and 2.0 at 6.8 eV.", "Sunlight (AM1.5G) offers 2.5 mA/cm² above the band gap of 2.89 eV, of which a film 500 nm thick on a mirror, with no reflection at its front, absorbs 1.9. With only the radiative loss of a perfect absorber with that gap, a film's efficiency would be 4.4%.", "The remaining notes are on the crystal's structure and ground state.", "Its volume ends 8% smaller than in the measured structure from which it began. The calculation leaves out thermal and zero-point expansion."]}, "run_times": {"this_property": ["HSE06 single point with band energies (62 atoms, 20 k-points, bands at 6 k-points): 36 s on 32 vCPUs (Intel Xeon).", "r²SCAN+rVV10 single point with independent-particle optics (62 atoms, 36 k-points, 18-point k-mesh for the optics, 230 bands, k·p interpolation between the k-points): 25 s on 16 vCPUs (AMD EPYC).", "r²SCAN+rVV10 single point with independent-particle optics (62 atoms, 36 k-points, 1 k-point for the optics, 78 empty bands): 73 s on 16 vCPUs (Intel Xeon).", "Together these used 45 vCPU-minutes."]}}